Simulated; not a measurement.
{"formula": "ZnMn2GaO6", "space_group": "P1", "property": "magnetic ground state among collinear orders", "method": {"name": "r²SCAN+U (U = 1.7 eV on Mn)", "program": "dft", "known_error": "On oxides and halides with a U in our tests, it told rightly whether a magnet has a net moment or is an antiferromagnet in 158 of 184, missed measured ordered moments by 0.3 μB on average, and gave an order to 10 of 11 that really have none. Its competing phases and elements may have used one too. Put on one zero, their energies agreed within 0.13 meV per atom in nine of ten, but about one magnetic run in fifty ended in another state."}, "notes": ["The moments are spins alone, and a site's is that within a sphere whose radius is about 0.4 of its atom's shortest bond.", "A label such as Mn1 counts that element's sites, in the structure's order.", "In our tests on oxides, the gap in r²SCAN with a U missed measured ones by 0.5 eV on average, and was about as often too wide as too narrow."], "caution": "Some of these results are doubtful; see the notes after them.", "structure": {"cell": {"a": 4.926, "b": 5.023, "c": 5.25, "alpha": 116.25, "beta": 89.98, "gamma": 118.61}, "sites": [["Zn", "1a", 0, 0, 0], ["Mn", "1a", 0.2701, 0.5363, 0.8354], ["Mn", "1a", 0.7782, 0.5542, 0.3584], ["Ga", "1a", 0.4775, 0.9546, 0.4499], ["O", "1a", 0.0602, 0.7175, 0.1374], ["O", "1a", 0.1692, 0.7248, 0.6263], ["O", "1a", 0.4066, 0.4644, 0.1389], ["O", "1a", 0.5422, 0.4151, 0.6179], ["O", "1a", 0.6732, 0.0879, 0.1572], ["O", "1a", 0.8593, 0.0189, 0.6206]], "relaxed_in": "r²SCAN+U (U = 1.7 eV on Mn)", "starting_structure": "a calculated one from the Alexandria database"}, "values": {"magnetic_order": "ferromagnetic", "kind_of_order_is_decided_in_this_method": true, "net_moment_μB_per_formula_unit": 7.0, "magnetisation_T": 0.83, "site_moments_μB": {"Mn1": 3.33, "Mn2": 2.76, "O1": -0.05, "O2": -0.05, "O3": -0.03, "O4": -0.04}, "list_of_orders": [{"order": "parallel spins", "energy_meV_per_magnetic_atom": 0}, {"order": "spins opposed in half of the Mn1–Mn2 pairs at 3.54 Å, half at 3.66 Å, all at 3.76 Å and all of the Mn1–Mn1 pairs at 5.02 Å", "energy_meV_per_magnetic_atom": 14.0}, {"order": "spins opposed in none of the Mn1–Mn2 pairs at 3.54 Å, none at 3.66 Å, all at 3.76 Å and all of the Mn1–Mn1 pairs at 5.02 Å", "energy_meV_per_magnetic_atom": 15.0}, {"order": "spins opposed in none of the Mn1–Mn2 pairs at 3.54 Å, all at 3.66 Å, none at 3.76 Å and none of the Mn1–Mn1 pairs at 5.02 Å", "energy_meV_per_magnetic_atom": 26}]}, "ground_state": {"method": "r²SCAN+U", "program": "dft", "energy_above_hull_meV_per_atom": 56}, "notes_on_the_results": {"notes": ["By their coarse meshes of k-points, the list's energies can be several meV off.", "The pairs that O bridges at over 140° are Mn–O–Mn at 3.66 Å (142°) and 3.91 Å (142°).", "This is the lowest state found from 16 collinear starts. The list's distances and energies, per Mn, are from rougher runs with fewer k-points, on the structure relaxed from parallel spins. With the two compared states relaxed and with the full k-points, the best other state lies 9.2 meV per Mn higher. The gap depends on the magnetic order: on the k-points of the final runs in r²SCAN+U, an order with opposed spins at +9.2 meV per Mn has a gap about 0.5 eV wider than the given order's. The list leaves out further states, from +16.6 up.", "The electrons with a U may settle in several states, and this is the lowest that a search found in this cell."]}}